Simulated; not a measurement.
{"formula": "La8MgCo2", "space_group": "C2/m", "property": "relaxed structure and formation energy", "method": {"name": "r²SCAN", "program": "dft", "known_error": "On magnetic metals in our tests, it missed measured formation enthalpies by 0.08 eV per atom and volumes by 2% on average. Its competing phases and elements may have used any of our builds. Put on one zero, their energies agreed within 0.13 meV per atom in nine of ten, but about one magnetic run in fifty ended in another state."}, "notes": ["The hull is built from a list of measured and predicted phases of these elements, in the same method. Most of those were relaxed by a learned potential and then loosely by DFT, which in a few left the potential's cell as it was.", "In our tests the cohesive energies of 22 transition metals missed by 0.4 eV per atom on average, and a compound carries its elements' errors in proportion.", "The states at the Fermi level are averaged over about 0.1 eV.", "A label such as La1 counts that element's sites, in the structure's order.", "The formation energy is relative to double hcp La, hcp Mg and ferromagnetic fcc Co (lower in r²SCAN than its usual form).", "Our list of phases has no other structure of this formula, so none was compared.", "r²SCAN puts the magnetic metals Cr, Fe and Co too low in energy beside many of their compounds, so one that has been made can seem unstable, most of all where that element is among its competing phases. In our tests, the formation energies of CoSb, Co₂P, Zr₂Co, HfCo₂, FeGe, FeSi and Cr₃Si lay about 0.1 to 0.2 eV per atom above measured ones, but those of Pt's alloys with Cr or Fe (CrPt₃, FePt, FePt₃ and Fe₃Pt) lay about as far below."], "caution": "Some of these results are doubtful; see the notes after them.", "values": {"formation_energy_eV_per_atom": 0.019, "energy_above_hull_meV_per_atom": 84, "cohesive_energy_eV_per_atom": 3.85, "band_gap_eV": 0.0, "states_at_fermi_level_per_eV_per_atom": 0.95, "unenhanced_sommerfeld_coefficient_mJ_per_K2_per_mol_of_atoms": 2.25, "density_g_per_cm3": 5.95, "volume_Å3_per_atom": 31.79, "magnetic_order": "ferromagnetic", "kind_of_order_is_decided_in_this_method": false, "net_moment_μB_per_formula_unit": 0.79, "dimensions_of_bonding": 3, "is_polar": false, "nearest_neighbours_Å": {"La–Co": 2.64, "Mg–Co": 2.88}, "neighbours": {"La1": "1 Co at 3.00 Å, 5 La (1 at 3.09, 2 at 3.46 and 2 at 3.72 Å) and 1 Mg at 3.35 Å", "La2": "1 Co at 3.10 Å and 11 La at 3.63 to 4.12 Å", "La3": "2 Co at 2.64 and 2.74 Å (99° apart), 1 Mg at 3.28 Å and 8 La at 3.46 to 4.03 Å", "Mg": "2 Co at 2.88 Å (180° apart) and 6 La (4 at 3.28 and 2 at 3.35 Å)", "Co": "6 La at 2.64 to 3.10 Å and 1 Mg at 2.88 Å"}, "lowest_mixture_of_other_formulas": [{"formula": "La4Co", "space_group": "I4_1/amd", "share_of_atoms": 0.758, "formation_energy_eV_per_atom": -0.05, "structure_is_from": "Alexandria"}, {"formula": "LaMg", "space_group": "Pm-3m", "share_of_atoms": 0.182, "formation_energy_eV_per_atom": -0.125, "structure_is_from": "the Materials Project"}, {"formula": "LaCo", "space_group": "P6_3/mmc", "share_of_atoms": 0.061, "formation_energy_eV_per_atom": -0.07, "structure_is_from": "our own calculations"}], "energy_above_that_mixture_meV_per_atom": 84}, "structure": {"cell": {"a": 13.132, "b": 8.006, "c": 6.665, "beta": 93.54}, "sites": [["La", "4i", 0.1148, 0, 0.5655], ["La", "4i", 0.4026, 0, 0.2942], ["La", "8j", 0.1628, 0.2785, 0.1856], ["Mg", "2a", 0, 0, 0], ["Co", "4i", 0.2188, 0, 0.9793]], "relaxed_in": "r²SCAN", "before_relaxation": {"source": "a calculated one from the Alexandria database", "space_group": "C2/m", "cell": {"a": 12.989, "b": 8.161, "c": 6.581, "beta": 93.3}, "sites": [["La", "4i", 0.1193, 0, 0.5698], ["La", "4i", 0.3987, 0, 0.3009], ["La", "8j", 0.1588, 0.2801, 0.1853], ["Mg", "2a", 0, 0, 0], ["Co", "4i", 0.2159, 0, 0.9907]]}}, "notes_on_the_results": {"notes": ["DFT reaches this structure both by itself and after a learned potential has taken the relaxation's first steps. No distortion of lower symmetry was looked for, except any that an order of spins or orbitals brings, so the crystal may be unstable against one.", "The magnetic order is undecided, since the lowest states are too close to rank with confidence. DFT often gives a metal weak moments that the real one lacks, so this one's may not be real."]}, "run_times": {"relaxation_and_ground_state": ["The learned potential PET-OMat, first guess at the structure, which DFT may not use (11 atoms): 8 s on 4 vCPUs (AMD EPYC).", "r²SCAN single point, 3 runs (11 atoms): from 22 s (105 k-points, light settings) to 44 s (30 k-points, spin-polarised) on 4 vCPUs (AMD EPYC), summing to 1.8 min.", "r²SCAN single point, 18 runs (spin-polarised): from 18 s (11 atoms, 96 k-points, light settings) to 1.8 min (22 atoms, 128 k-points) on 16 vCPUs (AMD EPYC), summing to 14 min.", "r²SCAN relaxation, 3 runs (11 atoms, spin-polarised): from 29 s (50 k-points, 7 steps) to 86 s (120 k-points, 9 steps) on 16 vCPUs (AMD EPYC), summing to 2.5 min.", "r²SCAN single point with band energies (11 atoms, 256 k-points, bands at 191 k-points, spin-polarised): 76 s on 16 vCPUs (AMD EPYC).", "Together these used 4.9 vCPU-hours."]}}